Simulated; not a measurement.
{"formula": "Ba2Ru3O10", "space_group": "C2/m", "property": "phonon spectrum", "method": {"name": "harmonic phonons by finite displacements in r²SCAN", "program": "The DFT code for the forces and phonopy 4.13 for the interpolation, with our own scripts for the force constants and sums", "known_error": "In our tests on crystals that r²SCAN makes magnetic metals, the highest optical frequency at Γ, without any longitudinal shift, was typically 4% from the measured one and at worst 19% (12 crystals), but it gave a stable ferromagnet (hcp Co) a large imaginary mode in two programs."}, "notes": ["The force constants are from frozen waves at 8 distinct wavevectors, on a superlattice that is at least 19 Å across. The softest waves were calculated again with more k-points.", "In its magnetic state the force constants repeat in a cell 2 times the primitive one, in which modes are counted.", "The electrons are smeared by 0.15 eV, which weakens any anomaly that comes from the Fermi surface.", "The modes are counted in a larger cell than the crystal's primitive one, and each wave holds several of the crystal's own. So Γ, the zone's boundary and a wave that doubles the cell are here the larger cell's, and no frequency counts as the crystal's value at one of those.", "The sums over the modes are given whether or not the crystal survives to each temperature, and leave out anharmonicity, thermal expansion, the electrons' part and the spins' part.", "The forces are those of its calculated ferrimagnetic order at 0 K.", "The k-points can move a metal's low modes far: in our tests a denser mesh raised one by half in one metal, and made a large imaginary one real in another.", "The spectrum is that of this magnetic state, and weak moments that the real metal lacks could hide an instability.", "An instability that the Fermi surface causes between the calculated wavevectors could be missed, as could a weak one to a uniform strain.", "The Debye temperature is that of a Debye spectrum with the same mean frequency, and can lie far from the usual one, which rests on the sound waves.", "Wavevectors q are in the reciprocal axes of the conventional cell.", "The remaining notes are on the crystal's structure and ground state.", "Without a U, r²SCAN can turn an insulating oxide or halide with moments into a metal.", "r²SCAN can give a metal moments that are too large, or that the real one lacks, and can choose the wrong order."], "caution": "Some of these results are doubtful; see the notes after them.", "structure": {"cell": {"a": 18.344, "b": 5.856, "c": 7.826, "beta": 112.14}, "sites": [["Ba", "4i", 0.1117, 0, 0.7279], ["Ba", "4i", 0.2133, 0, 0.2988], ["Ru", "4g", 0, 0.2603, 0], ["Ru", "4i", 0.3189, 0, 0.9822], ["Ru", "4i", 0.4184, 0, 0.5259], ["O", "4e", 0.25, 0.25, 0], ["O", "4h", 0, 0.2951, 0.5], ["O", "4i", 0.0198, 0, 0.1616], ["O", "4i", 0.269, 0, 0.7324], ["O", "4i", 0.3633, 0, 0.2625], ["O", "4i", 0.4747, 0, 0.8042], ["O", "8j", 0.1082, 0.2657, 0.0191], ["O", "8j", 0.1367, 0.2599, 0.4566]], "relaxed_in": "r²SCAN", "starting_structure": "a calculated one from the Alexandria database"}, "values": {"has_imaginary_modes": false, "highest_frequency_cm-1": 828, "dispersion_in_the_larger_cell_cm-1": {"(ζ, 0, 0)": {"ζ = 0": [0, 0, 0, 60, 62, 73, 75, 76, 76, 80, 80, 82, 84, 85, 86, 86, 87, "…", 776, 793, 807, 811, 823], "ζ = 1/2*": [28, 30, 55, 60, 64, 69, 69, 74, 77, 78, 81, 81, 83, 84, 85, "…", 780, 792, 803, 810, 825], "ζ = 1": [47, 50, 57, 58, 61, 64, 73, 74, 75, 80, 81, 81, 82, 84, 86, "…", 784, 792, 800, 809, 827]}, "(0, ζ, 0)": {"ζ = 0": [0, 0, 0, 60, 62, 73, 75, 76, 76, 80, 80, 82, 84, 85, 86, 86, 87, "…", 776, 793, 807, 811, 823], "ζ = 1/2*": [55, 58, 63, 67, 68, 71, 73, 75, 77, 77, 80, 81, 82, 87, 88, "…", 780, 792, 804, 812, 826], "ζ = 1": [47, 50, 57, 58, 61, 64, 73, 74, 75, 80, 81, 81, 82, 84, 86, "…", 784, 792, 800, 809, 827]}, "(0, 0, ζ)": {"ζ = 0": [0, 0, 0, 60, 62, 73, 75, 76, 76, 80, 80, 82, 84, 85, 86, 86, 87, "…", 776, 793, 807, 811, 823], "ζ = 1/4*": [31, 38, 50, 62, 68, 70, 71, 74, 75, 79, 81, 81, 82, 84, 85, "…", 776, 793, 807, 811, 824], "ζ = 1/2": [55, 56, 65, 66, 67, 70, 72, 72, 76, 77, 78, 79, 84, 86, 87, "…", 776, 793, 807, 812, 824]}}, "density_of_states": {"bin_width_cm-1": 50, "percent_of_modes": [1, 13, 10, 7, 9, 9, 10, 8, 5, 4, 5, 6, 4, 6, 1, 3, 2]}, "mean_frequency_cm-1": 341, "mean_frequency_by_element_cm-1": {"Ba": 96, "Ru": 254, "O": 416}, "debye_temperature_of_the_mean_frequency_K": 653, "widest_gap_cm-1": 34, "branch_groups": [{"branches": 130, "range_cm-1": [0, 465], "kinetic_energy_percent": {"O": 56, "Ru": 25, "Ba": 18}}, {"branches": 28, "range_cm-1": [471, 617], "kinetic_energy_percent": {"O": 95}}, {"branches": 2, "range_cm-1": [626, 634], "kinetic_energy_percent": {"O": 94}}, {"branches": 12, "range_cm-1": [647, 726], "kinetic_energy_percent": {"O": 94}}, {"branches": 4, "range_cm-1": [760, 784], "kinetic_energy_percent": {"O": 89, "Ru": 10}}, {"branches": 4, "range_cm-1": [790, 828], "kinetic_energy_percent": {"O": 87, "Ru": 13}}], "zero_point_energy_meV_per_atom": 63.3, "vibrational_free_energy_meV_per_atom": {"50 K": 63, "100 K": 61, "200 K": 50, "298 K": 32, "600 K": -61, "1000 K": -239}, "vibrational_entropy_J_per_K_mol_atoms": {"50 K": 1.8, "100 K": 6.0, "200 K": 14.4, "298 K": 21.4, "600 K": 36.5, "1000 K": 48.7}, "isochoric_heat_capacity_J_per_K_mol_atoms": {"50 K": 3.7, "100 K": 8.7, "200 K": 15.7, "298 K": 19.4, "600 K": 23.2, "1000 K": 24.3}, "isochoric_specific_heat_at_298_K_J_per_g_K": 0.394, "mean_on_site_force_constant_N_per_m": {"Ba": 85, "Ru": 535, "O": 198}, "rms_displacement_along_one_axis_at_298_K_Å": {"Ba": 0.089, "Ru": 0.063, "O": 0.092}, "rms_displacement_along_one_axis_at_0_K_Å": {"Ba": 0.038, "Ru": 0.031, "O": 0.059}, "rms_displacement_by_axis_at_298_K_Å": {"Ba": {"a": 0.09, "b": 0.088, "c": 0.087}, "Ru": {"a": 0.056, "b": 0.067, "c": 0.064}, "O": {"a": 0.091, "b": 0.092, "c": 0.093}}}, "ground_state": {"method": "r²SCAN", "program": "dft", "energy_above_hull_meV_per_atom": 24, "magnetic_order": "ferrimagnetic"}, "notes_on_the_results": {"notes": ["At Γ the optical modes are at 60, 62, 73, 75, 76, 76, 80, 80, 82, 84, 85, 86, 86, 87, 88, 91, 92, 93, 94, 95, 98, 101, 111, 112, 112, 113, 116, 119, 123, 123, 126, 127, 134, 137, 137, 139, 141, 149, 152, 152, 154, 158, 161, 166, 175, 175, 177, 179, 183, 188, 189, 193, 207, 210, 210, 211, 213, 219, 221, 222, 223, 223, 228, 229, 233, 234, 239, 243, 252, 252, 261, 263, 271, 271, 272, 276, 280, 283, 286, 290, 290, 290, 296, 301, 302, 303, 304, 304, 311, 314, 316, 319, 321, 330, 331, 332, 334, 334 (×2), 336, 343, 346, 355, 358, 358, 366, 368, 372, 372, 374, 379, 381, 386, 387, 388, 390, 405, 406, 412, 413, 414, 417, 421, 437, 453, 459, 465, 478, 478, 486, 488, 492, 494, 503, 506, 529, 533, 534, 540, 542, 551, 553, 565, 568, 571, 572, 577, 586, 593, 598, 599, 603, 613, 615, 616, 629, 632, 659, 669, 674, 678, 680, 681, 688, 690, 696, 700, 706, 711, 763, 766, 767, 776, 793, 807, 811 and 823 cm⁻¹.", "On the zone's boundary, where a wave doubles the cell, the lowest mode at each point is 36 cm⁻¹ at q = (1/4, 1/4, −1/4), 40 cm⁻¹ at q = (1/4, 1/4, 1/4), 43 cm⁻¹ at q = (1, 0, −1/2), 47 cm⁻¹ at q = (3/4, 1/4, −1/4), 47 cm⁻¹ at q = (1, 0, 0), 54 cm⁻¹ at q = (3/4, 1/4, 1/4) and 55 cm⁻¹ at q = (0, 0, 1/2). The softest has 41% of its kinetic energy on Ru, 39% on Ba and 20% on O.", "It's calculated as a metal, without LO–TO splitting, so if the real crystal has a gap, the top of each band of modes may be too low.", "The dispersion's lines are in the reciprocal axes of the conventional cell, and run from Γ up to the wave that doubles the cell in which modes are counted, so each point also has the modes that are folded onto it. A point with * is interpolated, which is least sure for the lowest branches, and can make a real mode imaginary. The moments make some equivalent directions unlike. Each line is only one of those, and its indices don't say which. Only the lowest and the highest modes are listed, and … stands for the rest.", "The remaining notes are on the crystal's structure and ground state.", "In its magnetic order, a distortion strains the crystal by up to 0.5% and shifts atoms by up to 0.08 Å, which is averaged out in the structure that is given.", "The ground state leaves out spin–orbit coupling, which is strong on Ru, and can change or remove the moments, and with them the order and any gap."]}, "run_times": {"this_property": ["r²SCAN single point, 829 runs (spin-polarised): from 1.7 min (60 atoms, 4×4×4 k-mesh) to 12 min (120 atoms, 32 k-points) on 16 vCPUs, summing to 88 h.", "r²SCAN single point, 91 runs (120 atoms, 72 k-points, spin-polarised): 5.4 to 11 min each on 32 vCPUs (AMD EPYC), summing to 13 h.", "phonopy, phonon spectrum and thermal properties from given force constants (60 atoms): 10 s on 4 vCPUs (AMD EPYC).", "phonopy, phonon density of states from given force constants (60 atoms): 5 s on 4 vCPUs (AMD EPYC).", "phonopy, phonon dispersion from given force constants (60 atoms): 3 s on 4 vCPUs (AMD EPYC).", "Together these used 1816 vCPU-hours."]}}